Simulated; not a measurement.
{"formula": "Bi2Se3", "space_group": "R-3m", "property": "the elastic constants, and the bulk, shear and Young's moduli, in a hybrid", "method": {"name": "small strains in a hybrid, starting from the crystal as relaxed in r²SCAN0", "program": "dft", "run_in": "r²SCAN0", "as_run": ["The DFT code strained the relaxed crystal in r²SCAN0. Its stresses are corrected for a coarse k-mesh by runs of r²SCAN."], "by_quantity": ["bulk modulus: r²SCAN0, Hill's mean"], "in_general": "The crystal is strained slightly along each independent direction, in the hybrid that relaxed it and its own magnetic order. Each cell's atoms are relaxed on a coarse k-mesh, and r²SCAN's change of stress on a fine one corrects for that, except in a magnetic or correlated insulator, or where a strain nearly closes r²SCAN's gap. The moduli are Hill's means at 0 K. The DFT code relaxes the crystal and each strained cell's atoms, and gives the stresses. Our own scripts combine them and fit the constants."}, "notes": ["The DFT code strained the relaxed crystal in r²SCAN0. Its stresses are corrected for a coarse k-mesh by runs of r²SCAN."], "caution": "Some of these results are doubtful; see the notes after them.", "values": {"bulk_modulus_in_GPa": 26, "shear_modulus_in_GPa": 15, "Young's_modulus_in_GPa": 38}, "structure": {"cell": {"a": 4.141, "c": 30.142}, "sites": [["Bi", "6c", 0, 0, 0.3976], ["Se", "3a", 0, 0, 0], ["Se", "6c", 0, 0, 0.2184]], "relaxed_in": "r²SCAN0", "starting_structure": "a measured one from the Crystallography Open Database"}, "notes_on_the_results": {"notes": ["Elastic constants in GPa (atoms relaxed under strains of about 1%, x along a and y in the plane of a and b): C₁₁ = 82.4, C₁₂ = 23.6, C₁₃ = 12.2, C₃₃ = 23.1, C₄₄ = 7.9, C₁₄ = −4.0.", "A polycrystal, by Hill's mean: bulk modulus 26.2 GPa, shear modulus 14.9 GPa, Young's modulus 37.6 GPa, Poisson's ratio 0.26. The crystal is so anisotropic that the mean is only a rough guide, since Reuss's and Voigt's bounds put the bulk modulus between 20.8 and 31.5 GPa and the shear modulus between 11.5 and 18.3 GPa.", "Held at the hybrid's lattice and not its own, and with its atoms relaxed, r²SCAN gives a bulk modulus of 26.2 GPa and a shear modulus of 16.1 GPa."]}, "run_times": {"this_calculation": ["r²SCAN relaxation in a fixed cell for the elastic constants (5 atoms, 432 k-points, 4 steps): 21 s on 4 vCPUs (AMD EPYC).", "r²SCAN relaxation in a fixed cell for the elastic constants, 4 runs (5 atoms, 432 k-points): from 14 s (4 steps) to 21 s (6 steps) on 16 vCPUs (AMD EPYC), summing to 66 s.", "r²SCAN0 relaxation in a fixed cell for the elastic constants, 4 runs (5 atoms, 64 k-points): from 1.9 min (4 steps) to 2.5 min (3 steps) on 16 vCPUs (AMD EPYC), summing to 8.8 min.", "r²SCAN single point for the elastic constants, 8 runs (5 atoms): from 3 s (64 k-points) to 11 s (432 k-points) on 4 vCPUs (AMD EPYC), summing to 53 s.", "Together these used 2.7 vCPU-hours."]}}